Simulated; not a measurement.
{"formula": "FeAlF6", "space_group": "P-31c", "property": "effective masses", "method": {"name": "r²SCAN+U without spin–orbit coupling or phonons, as the bare bands' conductivity masses, averaged over each edge's carriers at 300 K", "program": "The DFT code and BoltzTraP2 26.3.1"}, "notes": ["A carrier's mass is the harmonic mean over directions.", "The distance to the next band is the least at one k-point, among the states within 0.1 eV of the edge.", "The moments are held in their order, which a real crystal may have lost at 300 K. Another order, even of nearly the same energy, can halve or double a heavy mass.", "Values are capped at 50 mₑ. A heavier mass is only rough, and the interpolation's noise can make it far too light.", "These masses can depend strongly on the U, and with the same U two codes differed by a quarter in one of our tests. Real carriers in such a crystal may hop as small polarons, which are left out.", "Coordinates of k are in the reciprocal axes of the conventional cell.", "The remaining notes are on the crystal's structure and ground state.", "In our tests on five chlorides and bromides, the gap in r²SCAN with a U was up to 1.5 eV too narrow. We have tested no fluoride, whose gap may be several eV too narrow.", "r²SCAN+U can choose the wrong magnetic order, or give one to a crystal that really has none."], "caution": "Some of these results are doubtful; see the notes after them.", "values": {"electron_mass_mₑ": "over 50", "electron_masses_by_direction_mₑ": {"in the ab plane": "over 50", "along c": "over 50"}, "electron_density_of_states_mass_mₑ": "over 50", "conduction_bottom_at": "near k = (0.33, 0.33, 0.35)", "distance_to_the_next_conduction_band_of_its_spin_eV": 0.0, "hole_mass_mₑ": 18, "hole_masses_by_direction_mₑ": {"in the ab plane": 16, "along c": 28}, "hole_density_of_states_mass_mₑ": 16, "effective_density_of_valence_states_at_300_K_per_cm3": 1.5e+21, "valence_top_at": "near k = (0.67, −0.33, 0.27)", "distance_to_the_next_valence_band_of_its_spin_eV": 0.0}, "structure": {"cell": {"a": 4.797, "c": 8.834}, "sites": [["Fe", "2c", "1/3", "2/3", 0.25], ["Al", "2b", 0, 0, 0], ["F", "12i", 0.0319, 0.3223, 0.1187]], "relaxed_in": "r²SCAN+U (U = 2.5 eV on Fe)", "starting_structure": "a calculated one from the Alexandria database"}, "ground_state": {"method": "r²SCAN+U", "program": "dft", "energy_above_hull_meV_per_atom": 30, "magnetic_order": "antiferromagnetic"}, "notes_on_the_results": {"notes": ["The conduction band comes within 0.02 eV of its bottom at a point near k = (0.67, −0.33, 0.27) too.", "Electrons, whose edge lies at a point near k = (0.33, 0.33, 0.35): 250 mₑ in the ab plane and 8300 along c, with a harmonic mean of 370. Their band comes within 0.02 eV of that edge at a point near k = (0.67, −0.33, 0.27), where the gap counts as direct. Their density-of-states mass, with all bands and valleys, is 54 mₑ. At the edge's own wavevector, the next band of its spin lies 0.05 eV higher. Among the states within 0.1 eV of the edge, that vertical distance falls to zero.", "The remaining notes are on the crystal's structure and ground state.", "Another structure of this formula, one from Alexandria in space group R-3, lies 17 meV per atom below the crystal."], "on_the_method": {"known_error": "We have no test on magnets or on bands as narrow as its electrons' and holes', whose masses depend strongly on the functional and the U, and whose real carriers often hop as small polarons."}}, "run_times": {"this_property": ["r²SCAN+U single point with band energies, 5 runs (16 atoms, 320 k-points, spin-polarised): from 12 s (bands at 28 k-points) to 73 s (bands at 320 k-points) on 16 vCPUs (AMD EPYC), summing to 2.8 min.", "BoltzTraP2, band interpolation and Boltzmann transport (16 atoms, 20 bands, 50 irreducible k-points): 9 s on 4 vCPUs (AMD EPYC).", "Together these used 45 vCPU-minutes."]}}